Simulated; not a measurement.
{"film": "amorphous In–Zn oxide (In:Zn = 1:2)", "defect": "an oxygen vacancy", "series": "Oxygen vacancies in amorphous In–Zn oxide (In:Zn = 1:2), from site to site", "method": "Plane-wave PAW DFT in our DFT code, at the one k-point (¼, ¼, ¼) and at the film's own fixed lattice. r²SCAN found the structures, with the middle of a smooth cutoff at 330 eV in the searches and then at 540 eV. HSE06, DD-PBE0 and HISS are single points at those structures, at 510 eV. DD-PBE0 has 1/ε∞ = 0.249 of exact exchange, by the film's calculated ε∞, and HISS is a double range-separated hybrid. An even number of electrons was relaxed without spin, and then tested for a lower magnetic state in r²SCAN, but in the hybrids only at saddles with a narrow gap. \"HSE06, relaxed\" is no single point, but has each structure converged again in HSE06. At each charge DFT relaxed starting structures about the site, and for a full shell that stayed there a learned potential proposed more. The lowest form at the site was taken, which needn't be the lowest in the cell. Where hops were searched, it then settled, step by step, into any lower minimum that it reaches with its electrons kept, either over less than 0.2 eV or, if that minimum is no hop away, by a way no higher than its lowest hop. Values are for the settled form unless they say otherwise. A vacancy lies at that O site of the perfect film which is left over when all O are matched to those by the least movement, so it can move while trapped electrons stay on some of the same metals. An ionised one often settles at another site, and its main level then includes that move. Annealing, which wasn't done, would let an ionised one find lower sites and the glass close up further about it, and so raise its levels. A formation energy has the Fermi level at the conduction edge, counts O from ½O₂ and H from ½H₂ at rest, and has Kumagai and Oba's correction for a charge's images. A level (q/q′) is the Fermi level at which those charges tie. Levels are counted from the same method's conduction edge in the perfect cell, with its atoms at rest, so a negative one is in the gap and a positive one in the band. That edge is at Γ, from a 2×2×2 mesh. Electrons that spread over more than a quarter of the atoms are the band's, and give no value. Atoms' shares and charges, lengths and harmonic wavenumbers are r²SCAN's. A free energy adds the ideal gas and three modes for each atom that comes or goes, and no other change in the film's vibrations or edges. To see whether the glass itself had relaxed, each full shell's form was undone, with any missing O put back in the best of up to 25 holes. A form one hop away wasn't, and may include such a gain. It's the end of one of the lowest few hops, and others may end lower. In, Ga and Zn count as bonded to O within 2.65, 2.35 and 2.5 Å, and to H within 2.45, 2.2 and 2.25. A bond to O is broken or made if it passes that by 0.15 Å on both sides. Coordinates are in Å from the O, the vacant site, the H or the middle of two H.", "film's_making": "The film is modelled by 7 cubic, periodic and stoichiometric cells of 156 atoms, with no surface and no hydrogen of their own. A learned potential cooled each from a melt, at 10 K/ps from 1,900 to 700 K, at no pressure. 1 more of this film's cells was dropped for beginning to crystallise. r²SCAN relaxed the cells to zero pressure, though a cube keeps a shear stress of about 1 GPa, and aged them: it put a vacancy (neutral, and +2) or a proton at each O, or a hydride beside each metal atom, relaxed, undid that and relaxed again, and kept any form that was over 0.04 eV lower with no O–O or metal–metal bond. A wider search can still find lower ones. A sputtered or ALD film isn't made so, and its structure may differ.", "known_errors": "At 34 sites r²SCAN's search was repeated with twice the effort and another seed. Of their 60 forms, 49 kept their energy within 0.05 eV. Seven came out lower, by up to 0.4 eV (about 30% of r²SCAN's gap), and four higher, by up to 0.75. Forms in five compositions were relaxed again in cells eight times as large, in r²SCAN at the lower cutoff and with no new search. Some bare vacancies then gave their electrons to the band, and fell by 0.4 to 1.5 eV (30% of r²SCAN's gap or more), so the small cell can hold forms that a film wouldn't. They were all three neutral ones whose filled level lay within 0.3 eV of the conduction edge, three of 13 from there to 0.7, and seven of nine at +1 within 0.6, but none of 13 deeper forms. With electrons kept at the defect, 39 levels moved by 0.05 eV (root mean square; 4% of that gap), and 81 formation energies by 0.06, but 20 others, in which more than five atoms move over 0.5 Å, by 0.18 (15%). At the same structures, 16 r²SCAN levels differed in VASP by 0.04 eV, and 40 formation energies by 0.07 (root mean squares; 3 and 5% of the gap). From each method's conduction edge, 29 levels lay on average 0.57 eV higher in r²SCAN than in the RPA with G₀W₀'s edge, and 0.40 higher in HSE06 (19 and 14% of G₀W₀'s gap). DD-PBE0's and HISS's differed from the RPA's by 2 and 5% of it (root mean squares), though their gaps are 17% wider. Where the ionised vacancy barely stays at its site, how far it settles depends on the search. ", "lab_check": "We found no measured thermodynamic level or formation energy of this defect in an amorphous film, so those and their trends with composition are unchecked. In crystalline ZnO, each method makes the vacancy deep, with no stable +1 charge, as is observed. Its filled level's depth there was 32% (1.0 eV) less than its absorption peak's energy in HSE06, which misses our bar of 0.8 eV, and 9 to 11% less in DD-PBE0 and HISS. With no bar set, 53 neutral vacancies' filled levels in amorphous InGaZnO₄ were compared with the mean optical depths of states in two sorts of transistor, which were put down to vacancies only by comparison with DFT. On average HSE06's were 17 and 31% too shallow, DD-PBE0's 36 and 13% too deep, and HISS's within 15%. HSE06's gap of amorphous InGaZnO₄ is 21% under measured ones, and DD-PBE0's and HISS's are 8 to 9% over.", "cell": {"atoms": "In24 Zn48 O84", "side_Å": 12.44, "film's_density_g/cm³": 6.17}, "site": "cell 3, site 80 (Zn4), an O that was chosen at random, apart from its cell's others", "that_O_in_the_perfect_film": {"its_metals_(and_how_many_O_each_has)": "Zn at 1.88 Å (4 O), Zn at 1.92 Å (4 O), Zn at 1.94 Å (4 O), Zn at 2.12 Å (6 O)", "Bader_charge_e": -1.27, "electron's_potential_energy_over_the_mean_at_O_eV": 0.1, "atoms_within_3.5_Å_xyz": "O 0.00 0.00 0.00; Zn -1.22 1.32 0.57; Zn -0.85 -1.04 -1.38; Zn 1.59 -0.53 0.96; Zn 1.01 1.45 -1.17; O 2.64 0.17 -0.67; O -1.02 2.30 -1.29; O 0.10 0.07 -2.86; O -2.55 -1.55 -0.42; O 1.66 0.78 2.48; Zn 1.95 -0.74 -2.32; O 1.64 -2.34 1.64; O 1.42 2.99 0.05; O -0.85 2.75 1.83; Zn 1.10 2.63 1.93"}, "cell's_gap_eV": {"r²SCAN": 0.9, "HSE06": 1.99, "DD-PBE0": 2.67, "HISS": 2.89, "HSE06, relaxed": 2.07}, "calculated_static_permittivity_in_the_correction": 14.1, "charges": [{"charge": "+2", "starting_structures": "25, of which 3 went to another place or bonding", "has_settled_at_another_O_site": {"its_metals_(and_how_many_O_each_has)": "Zn at 1.91 Å (4 O), Zn at 2.00 Å (4 O), In at 2.17 Å (6 O), In at 2.19 Å (6 O)", "Bader_charge_e": -1.29, "electron's_potential_energy_over_the_mean_at_O_eV": 0.06}, "from_the_chosen_site_Å": 5.14, "film's_change": {"furthest_move": "O by 2.11 Å", "move_over_0.5_Å": "6 O and 5 Zn", "bonds_broken": "3 In–O and 5 Zn–O", "bonds_made": "9 Zn–O"}, "atoms_within_3.5_Å_xyz": "O 0.96 0.49 1.15; Zn 0.33 1.65 -0.35; O -1.06 1.01 -1.68; In 1.27 -1.67 0.75; In -0.27 -0.90 -2.12; O -0.76 -1.85 1.44; O 0.55 -2.49 -1.11; Zn -1.92 -0.46 2.09; O -2.26 -1.46 -1.22; O -0.24 2.94 0.99; Zn 0.03 1.79 2.64; O 3.11 -0.84 0.04; Zn 2.94 0.73 1.35; O 1.74 -0.14 -2.84; In -3.23 0.50 -1.06; O 1.48 2.66 -1.64", "formation_energy_eV": {"r²SCAN": 2.05, "HSE06": 2.19, "DD-PBE0": 2.81, "HISS": 3.35, "HSE06, relaxed": 2.27}, "of_which_the_images'_correction_in_r²SCAN_eV": 0.3, "a_lower_form_one_hop_away": {"hop": "the vacancy moves", "barrier_in_r²SCAN_eV": 0.62, "formation_energy_eV": {"r²SCAN": 1.85, "HSE06": 1.97, "DD-PBE0": 2.58, "HISS": 2.96, "HSE06, relaxed": 2.01}}, "formation_energy_at_the_chosen_site,_before_it_settles_eV": {"r²SCAN": 2.39, "HSE06": 2.5, "DD-PBE0": 3.12, "HISS": 3.47, "HSE06, relaxed": 2.53}}, {"charge": "+1", "starting_structures": "3, of which 3 gave electrons to the conduction band", "no_form": "r²SCAN found none here, and the hybrids weren't tried."}, {"charge": "0", "starting_structures": "37, of which 10 gave electrons to the conduction band", "trapped_electrons": {"of_the_highest_filled_level": "Zn with 3 O has 14% (and gains 0.44 e), Zn with 3 O has 13% (and gains 0.42 e), Zn with 3 O has 11% (and gains 0.30 e)", "closest_of_those_metals": "Zn–Zn at 2.67 Å, against 3.39 in the perfect film"}, "film's_change": {"furthest_move": "Zn by 0.53 Å", "move_over_0.5_Å": "1 Zn", "bonds_broken": "1 In–O"}, "atoms_within_3.5_Å_xyz": "Zn 1.08 -0.42 0.85; Zn -1.07 1.12 0.50; Zn -0.79 -0.94 -1.18; Zn 1.10 1.55 -1.35; O 2.50 0.17 -0.62; O 0.15 0.17 -2.66; O -1.02 2.26 -1.25; O -2.52 -1.55 -0.38; O 1.59 0.75 2.44; O 1.44 -2.23 1.60; Zn 1.95 -0.78 -2.31; O -0.80 2.65 1.72; O 1.46 2.99 -0.01; Zn 1.15 2.63 1.87; O -3.01 1.43 0.87", "trapped_electrons'_Kohn–Sham_level_eV": {"r²SCAN": -0.42, "HSE06": -1.01, "DD-PBE0": -1.66, "HISS": -1.52, "HSE06, relaxed": -1.01}, "formation_energy_eV": {"r²SCAN": 3.44, "HSE06": 3.29, "DD-PBE0": 3.3, "HISS": 3.75, "HSE06, relaxed": 3.29}}], "level_(+2/0)_from_the_conduction_edge_eV": {"r²SCAN": 0.7, "HSE06": 0.55, "DD-PBE0": 0.25, "HISS": 0.2, "HSE06, relaxed": 0.51}, "that_level_with_the_lower_forms_one_hop_away_eV": {"r²SCAN": 0.8, "HSE06": 0.66, "DD-PBE0": 0.36, "HISS": 0.39, "HSE06, relaxed": 0.64}, "stable_charge_at_the_conduction_edge,_before_any_hop": {"r²SCAN": "+2", "HSE06": "+2", "DD-PBE0": "+2", "HISS": "+2", "HSE06, relaxed": "+2"}, "those_methods_agree_on_it": true, "levels_with_every_charge_at_the_chosen_site_eV": {"(+2/0)": {"r²SCAN": 0.53, "HSE06": 0.39, "DD-PBE0": 0.09, "HISS": 0.14, "HSE06, relaxed": 0.38}}, "note_on_the_runs": "A run of rough relaxations has up to four, with the time of all and the steps of the longest.", "run_times": ["rough r²SCAN relaxations of a search, in our DFT code, 20 runs (155 to 156 atoms): 36 to 285 s each on 8 vCPUs (AMD EPYC).", "relaxations with a learned potential, and not DFT, 2 runs (155 atoms): 5 to 6 s each on one shared H100.", "rough r²SCAN relaxations of a search, in our DFT code, 10 runs (155 to 156 atoms): 163 to 1,790 s each on 4 vCPUs (AMD EPYC, Intel Xeon).", "r²SCAN relaxation and single point, in our DFT code, 4 runs (155 to 156 atoms): 119 to 164 s each on 8 vCPUs (AMD EPYC).", "single points in HSE06, DD-PBE0, HISS, with the search for lower states, in our DFT code, 3 runs (155 atoms): 36 to 41 s each on one H100.", "HSE06 relaxation and single point, in our DFT code (155 atoms): 298 s on 16 vCPUs (AMD EPYC).", "HSE06 relaxation and single point, in our DFT code, 2 runs (155 atoms): 25 to 26 s each on one H100.", "the molecule O₂ in each method, in our DFT code (2 atoms): 65 s on one H200.", "r²SCAN force constants by finite differences, in our DFT code (156 atoms): 174 s on 8 vCPUs (AMD EPYC).", "single points in HSE06, DD-PBE0, HISS, with the search for lower states, in our DFT code (156 atoms): 35 s on one H200.", "HSE06 relaxation and single point, in our DFT code (156 atoms): 18 s on one H200.", "single points in r²SCAN, HSE06, DD-PBE0, HISS, with the search for lower states, in our DFT code (156 atoms): 93 s on one H200.", "single points in HSE06, with the search for lower states, in our DFT code (156 atoms): 37 s on one H200."]}